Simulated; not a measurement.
{"material": "amorphous Be₀.₉Si₀.₁O₁.₁ on 4H-SiC", "family": "amorphous insulators on GaN and silicon carbide", "design": {"channel": "4H-SiC", "host": "Be", "guest": "Si", "share": 0.1, "nitrogen": 0}, "what": "one periodic stack of amorphous Be₀.₉Si₀.₁O₁.₁ and 4H-SiC(0001), with two interfaces", "formula": "Be59C120H24O83Si126", "method": "Quenched from the melt with the learned potential PET-MAD, and partly relaxed in r²SCAN with the channel's inner planes held. The barriers use this stack's line-up, HSE06 edges for the channel, and dielectric-dependent PBE0 edges for the vibrating glass. The channel is two mirrored halves, whose backs are capped with hydrogen and face each other across a gap.", "check_against_measurements": {"summary": "Barriers for holes were compared with 18 photoemission values from three groups, mostly of simple oxides on GaN. A change of insulator within one group's values was 0.63 eV off, against 1.03 eV for predicting no change, but among the metal oxides alone it was hardly better than predicting no change. Barriers for electrons failed the same check (1.6 eV off, no better than no change), and oxynitrides, the interface's own dipole and the other properties are unchecked.", "properties": {"barrier for holes": {"bar": "missed, with an error in a change of 0.63 eV, where 0.5 was allowed and predicting no change gives 1.03", "least_change_taken_as_resolved": "0.65 eV"}}, "failed": {"barrier for electrons": "an error in a change of 1.63 eV, against a bar of 0.50 and 1.60 for predicting no change"}}, "known_limit": "Against 12 measured cases on GaN and SiC, ten of this method's conduction edges were within about 0.8 eV, as often high as low. MgO's was about 3 eV too low, and that of an oxide of Al and Ti 1.5 eV too high. So a change in the barrier for electrons between insulators was no better than predicting none.", "caveats": ["By our own rule, a cell is partly crystallised if its cations' strongest Bragg peak is over half a perfect crystal's. Glassy ones have 0.15 to 0.4 of it, and some lie between.", "The hybrid's gaps of these glasses can miss those of real films by about 2 eV either way. Silica's is 9.9 eV against a measured 8.9 (Afanas'ev and Stesmans, 2000), and MgO's barriers on GaN are 2.3 eV for holes and 0.1 for electrons, against a measured 1.2 and 2.8 (Supardan and colleagues, 2019)."], "quench_ps": 15.0, "partly_crystallised": false, "strongest_bragg_peak_of_the_cations": 0.183, "barriers_ev": {"electrons": 2.13, "holes": 3.216}, "r2scan_gap_at_one_k_point_ev": 3.045, "largest_force_left_ev_angstrom": 0.098, "structure_from_learned_potential": {"lattice_angstrom": [[9.228, 5.328, 0.0], [-9.228, 5.328, 0.0], [0.0, 0.0, 43.601]], "sites_fractional": [["Si", 0.9958, 0.5078, 0.6296], ["Si", 0.1689, 0.8379, 0.6295], ["Si", 0.9932, 0.9965, 0.6281], ["Si", 0.1729, 0.3371, 0.6288], ["Si", 0.329, 0.6687, 0.6284], ["Si", 0.3297, 0.167, 0.6273], ["Si", 0.4993, 0.5084, 0.6272], ["Si", 0.6656, 0.8345, 0.6274], ["Si", 0.5039, 0.0106, 0.6299], ["Si", 0.6671, 0.3368, 0.6285], ["Si", 0.8259, 0.6655, 0.6274], ["Si", 0.8356, 0.1669, 0.6305], ["C", 0.1643, 0.6694, 0.6143], ["C", 0.335, 0.0036, 0.6141], ["C", 0.1623, 0.1666, 0.6141], ["C", 0.3317, 0.5033, 0.6131], ["C", 0.498, 0.8378, 0.6156], ["C", 0.4987, 0.3369, 0.615], ["C", 0.6648, 0.6699, 0.6122], ["C", 0.8308, 0.0023, 0.6134], ["C", 0.6713, 0.1718, 0.6147], ["C", 0.8304, 0.5016, 0.6131], ["C", 0.9985, 0.8325, 0.6147], ["C", 0.0023, 0.3381, 0.6174], ["Si", 0.1659, 0.667, 0.571], ["Si", 0.3337, 0.0003, 0.5709], ["Si", 0.1656, 0.1667, 0.5707], ["Si", 0.3328, 0.5004, 0.5703], ["Si", 0.4995, 0.8344, 0.5714], ["Si", 0.5002, 0.334, 0.571], ["Si", 0.6665, 0.6671, 0.5699], ["Si", 0.8327, 0.0006, 0.5706], ["Si", 0.6677, 0.1673, 0.5712], ["Si", 0.833, 0.5002, 0.5705], ["Si", 0.9998, 0.833, 0.5711], ["Si", 0.0003, 0.3341, 0.5718], ["C", 0.1667, 0.5, 0.5565], ["C", 0.3333, 0.8333, 0.5565], ["C", 0.1667, 1.0, 0.5565], ["C", 0.3333, 0.3333, 0.5565], ["C", 0.5, 0.6667, 0.5565], ["C", 0.5, 0.1667, 0.5565], ["C", 0.6667, 0.5, 0.5565], ["C", 0.8333, 0.8333, 0.5565], ["C", 0.6667, 1.0, 0.5565], ["C", 0.8333, 0.3333, 0.5565], ["C", 0.0, 0.6667, 0.5565], ["C", 0.0, 0.1667, 0.5565], ["Si", 0.1667, 0.5, 0.513], ["Si", 0.3333, 0.8333, 0.513], ["Si", 0.1667, 1.0, 0.513], ["Si", 0.3333, 0.3333, 0.513], ["Si", 0.5, 0.6667, 0.513], ["Si", 0.5, 0.1667, 0.513], ["Si", 0.6667, 0.5, 0.513], ["Si", 0.8333, 0.8333, 0.513], ["Si", 0.6667, 1.0, 0.513], ["Si", 0.8333, 0.3333, 0.513], ["Si", 0.0, 0.6667, 0.513], ["Si", 0.0, 0.1667, 0.513], ["C", 0.1667, 0.6667, 0.4986], ["C", 0.3333, 0.0, 0.4986], ["C", 0.1667, 0.1667, 0.4986], ["C", 0.3333, 0.5, 0.4986], ["C", 0.5, 0.8333, 0.4986], ["C", 0.5, 0.3333, 0.4986], ["C", 0.6667, 0.6667, 0.4986], ["C", 0.8333, 0.0, 0.4986], ["C", 0.6667, 0.1667, 0.4986], ["C", 0.8333, 0.5, 0.4986], ["C", 0.0, 0.8333, 0.4986], ["C", 0.0, 0.3333, 0.4986], ["Si", 0.1667, 0.6667, 0.4553], ["Si", 0.3333, 0.0, 0.4553], ["Si", 0.1667, 0.1667, 0.4553], ["Si", 0.3333, 0.5, 0.4553], ["Si", 0.5, 0.8333, 0.4553], ["Si", 0.5, 0.3333, 0.4553], ["Si", 0.6667, 0.6667, 0.4553], ["Si", 0.8333, 0.0, 0.4553], ["Si", 0.6667, 0.1667, 0.4553], ["Si", 0.8333, 0.5, 0.4553], ["Si", 0.0, 0.8333, 0.4553], ["Si", 0.0, 0.3333, 0.4553], ["C", 1.0, 0.5, 0.441], ["C", 0.1667, 0.8333, 0.441], ["C", 0.0, 0.0, 0.441], ["C", 0.1667, 0.3333, 0.441], ["C", 0.3333, 0.6667, 0.441], ["C", 0.3333, 0.1667, 0.441], ["C", 0.5, 0.5, 0.441], ["C", 0.6667, 0.8333, 0.441], ["C", 0.5, 1.0, 0.441], ["C", 0.6667, 0.3333, 0.441], ["C", 0.8333, 0.6667, 0.441], ["C", 0.8333, 0.1667, 0.441], ["Si", 1.0, 0.5, 0.3975], ["Si", 0.1667, 0.8333, 0.3975], ["Si", 0.0, 0.0, 0.3975], ["Si", 0.1667, 0.3333, 0.3975], ["Si", 0.3333, 0.6667, 0.3975], ["Si", 0.3333, 0.1667, 0.3975], ["Si", 0.5, 0.5, 0.3975], ["Si", 0.6667, 0.8333, 0.3975], ["Si", 0.5, 1.0, 0.3975], ["Si", 0.6667, 0.3333, 0.3975], ["Si", 0.8333, 0.6667, 0.3975], ["Si", 0.8333, 0.1667, 0.3975], ["C", 0.1667, 0.6667, 0.3831], ["C", 0.3333, 0.0, 0.3831], ["C", 0.1667, 0.1667, 0.3831], ["C", 0.3333, 0.5, 0.3831], ["C", 0.5, 0.8333, 0.3831], ["C", 0.5, 0.3333, 0.3831], ["C", 0.6667, 0.6667, 0.3831], ["C", 0.8333, 0.0, 0.3831], ["C", 0.6667, 0.1667, 0.3831], ["C", 0.8333, 0.5, 0.3831], ["C", 0.0, 0.8333, 0.3831], ["C", 0.0, 0.3333, 0.3831], ["H", 0.1667, 0.6667, 0.3585], ["H", 0.3333, 0.0, 0.3585], ["H", 0.1667, 0.1667, 0.3585], ["H", 0.3333, 0.5, 0.3585], ["H", 0.5, 0.8333, 0.3585], ["H", 0.5, 0.3333, 0.3585], ["H", 0.6667, 0.6667, 0.3585], ["H", 0.8333, 0.0, 0.3585], ["H", 0.6667, 0.1667, 0.3585], ["H", 0.8333, 0.5, 0.3585], ["H", 0.0, 0.8333, 0.3585], ["H", 0.0, 0.3333, 0.3585], ["Si", 0.9977, 0.4957, 0.9994], ["Si", 0.1709, 0.8367, 0.0006], ["Si", 0.0077, 0.008, 0.9988], ["Si", 0.173, 0.3391, 0.0017], ["Si", 0.3342, 0.6653, 0.9987], ["Si", 0.3373, 0.1719, 0.0014], ["Si", 0.5031, 0.5027, 0.0029], ["Si", 0.672, 0.8313, 0.9976], ["Si", 0.5043, 0.0003, 0.9992], ["Si", 0.6653, 0.33, 0.0024], ["Si", 0.8352, 0.6615, 0.9963], ["Si", 0.8351, 0.1638, 0.0002], ["C", 0.1658, 0.6655, 0.0134], ["C", 0.3373, 0.0039, 0.0141], ["C", 0.1713, 0.1708, 0.0151], ["C", 0.3367, 0.5033, 0.0157], ["C", 0.5027, 0.8319, 0.0129], ["C", 0.5012, 0.3338, 0.0165], ["C", 0.6732, 0.6669, 0.0138], ["C", 0.8371, 0.9995, 0.0136], ["C", 0.6695, 0.1657, 0.0149], ["C", 0.8342, 0.4987, 0.014], ["C", 0.9998, 0.8339, 0.0121], ["C", 0.0024, 0.3336, 0.0143], ["Si", 0.1663, 0.6662, 0.0572], ["Si", 0.3342, 0.0008, 0.0577], ["Si", 0.1674, 0.1671, 0.0582], ["Si", 0.3339, 0.501, 0.0584], ["Si", 0.5006, 0.8327, 0.0568], ["Si", 0.4998, 0.333, 0.0589], ["Si", 0.6688, 0.6674, 0.0573], ["Si", 0.8337, 0.9996, 0.0572], ["Si", 0.6671, 0.1661, 0.0579], ["Si", 0.8338, 0.5005, 0.0576], ["Si", 0.9989, 0.833, 0.0567], ["Si", 0.0001, 0.3335, 0.0578], ["C", 0.1667, 0.5, 0.0721], ["C", 0.3333, 0.8333, 0.0721], ["C", 0.1667, 1.0, 0.0721], ["C", 0.3333, 0.3333, 0.0721], ["C", 0.5, 0.6667, 0.0721], ["C", 0.5, 0.1667, 0.0721], ["C", 0.6667, 0.5, 0.0721], ["C", 0.8333, 0.8333, 0.0721], ["C", 0.6667, 1.0, 0.0721], ["C", 0.8333, 0.3333, 0.0721], ["C", 0.0, 0.6667, 0.0721], ["C", 0.0, 0.1667, 0.0721], ["Si", 0.1667, 0.5, 0.1155], ["Si", 0.3333, 0.8333, 0.1155], ["Si", 0.1667, 1.0, 0.1155], ["Si", 0.3333, 0.3333, 0.1155], ["Si", 0.5, 0.6667, 0.1155], ["Si", 0.5, 0.1667, 0.1155], ["Si", 0.6667, 0.5, 0.1155], ["Si", 0.8333, 0.8333, 0.1155], ["Si", 0.6667, 1.0, 0.1155], ["Si", 0.8333, 0.3333, 0.1155], ["Si", 0.0, 0.6667, 0.1155], ["Si", 0.0, 0.1667, 0.1155], ["C", 0.1667, 0.6667, 0.13], ["C", 0.3333, 0.0, 0.13], ["C", 0.1667, 0.1667, 0.13], ["C", 0.3333, 0.5, 0.13], ["C", 0.5, 0.8333, 0.13], ["C", 0.5, 0.3333, 0.13], ["C", 0.6667, 0.6667, 0.13], ["C", 0.8333, 0.0, 0.13], ["C", 0.6667, 0.1667, 0.13], ["C", 0.8333, 0.5, 0.13], ["C", 0.0, 0.8333, 0.13], ["C", 0.0, 0.3333, 0.13], ["Si", 0.1667, 0.6667, 0.1733], ["Si", 0.3333, 0.0, 0.1733], ["Si", 0.1667, 0.1667, 0.1733], ["Si", 0.3333, 0.5, 0.1733], ["Si", 0.5, 0.8333, 0.1733], ["Si", 0.5, 0.3333, 0.1733], ["Si", 0.6667, 0.6667, 0.1733], ["Si", 0.8333, 0.0, 0.1733], ["Si", 0.6667, 0.1667, 0.1733], ["Si", 0.8333, 0.5, 0.1733], ["Si", 0.0, 0.8333, 0.1733], ["Si", 0.0, 0.3333, 0.1733], ["C", 1.0, 0.5, 0.1876], ["C", 0.1667, 0.8333, 0.1876], ["C", 0.0, 0.0, 0.1876], ["C", 0.1667, 0.3333, 0.1876], ["C", 0.3333, 0.6667, 0.1876], ["C", 0.3333, 0.1667, 0.1876], ["C", 0.5, 0.5, 0.1876], ["C", 0.6667, 0.8333, 0.1876], ["C", 0.5, 1.0, 0.1876], ["C", 0.6667, 0.3333, 0.1876], ["C", 0.8333, 0.6667, 0.1876], ["C", 0.8333, 0.1667, 0.1876], ["Si", 1.0, 0.5, 0.231], ["Si", 0.1667, 0.8333, 0.231], ["Si", 0.0, 0.0, 0.231], ["Si", 0.1667, 0.3333, 0.231], ["Si", 0.3333, 0.6667, 0.231], ["Si", 0.3333, 0.1667, 0.231], ["Si", 0.5, 0.5, 0.231], ["Si", 0.6667, 0.8333, 0.231], ["Si", 0.5, 1.0, 0.231], ["Si", 0.6667, 0.3333, 0.231], ["Si", 0.8333, 0.6667, 0.231], ["Si", 0.8333, 0.1667, 0.231], ["C", 0.1667, 0.6667, 0.2455], ["C", 0.3333, 0.0, 0.2455], ["C", 0.1667, 0.1667, 0.2455], ["C", 0.3333, 0.5, 0.2455], ["C", 0.5, 0.8333, 0.2455], ["C", 0.5, 0.3333, 0.2455], ["C", 0.6667, 0.6667, 0.2455], ["C", 0.8333, 0.0, 0.2455], ["C", 0.6667, 0.1667, 0.2455], ["C", 0.8333, 0.5, 0.2455], ["C", 0.0, 0.8333, 0.2455], ["C", 0.0, 0.3333, 0.2455], ["H", 0.1667, 0.6667, 0.27], ["H", 0.3333, 0.0, 0.27], ["H", 0.1667, 0.1667, 0.27], ["H", 0.3333, 0.5, 0.27], ["H", 0.5, 0.8333, 0.27], ["H", 0.5, 0.3333, 0.27], ["H", 0.6667, 0.6667, 0.27], ["H", 0.8333, 0.0, 0.27], ["H", 0.6667, 0.1667, 0.27], ["H", 0.8333, 0.5, 0.27], ["H", 0.0, 0.8333, 0.27], ["H", 0.0, 0.3333, 0.27], ["O", 0.8432, 0.6377, 0.9584], ["Be", 0.6192, 0.6444, 0.8781], ["Be", 0.6657, 0.8038, 0.8254], ["O", 0.6871, 0.8245, 0.9615], ["Be", 0.941, 0.5805, 0.9391], ["O", 0.3668, 0.1369, 0.8151], ["O", 0.1821, 0.3274, 0.8606], ["Si", 0.2559, 0.2386, 0.6886], ["O", 0.5869, 0.7937, 0.7496], ["O", 0.5914, 0.0197, 0.7593], ["O", 0.9743, 0.472, 0.9609], ["Be", 0.4677, 0.8647, 0.7448], ["Be", 0.7513, 0.3501, 0.8001], ["O", 0.1369, 0.6118, 0.8082], ["O", 0.1353, 0.1712, 0.8096], ["O", 0.0538, 0.5358, 0.8675], ["O", 0.6437, 0.6505, 0.7142], ["O", 0.3322, 0.5651, 0.7158], ["Be", 0.5918, 0.4889, 0.8238], ["O", 0.0849, 0.7692, 0.7657], ["Be", 0.7797, 0.3362, 0.8991], ["Be", 0.8798, 0.2573, 0.6977], ["O", 0.1596, 0.0156, 0.8599], ["O", 0.3839, 0.2661, 0.8749], ["O", 0.4122, 0.6616, 0.8167], ["O", 0.9281, 0.866, 0.8137], ["Be", 0.3324, 0.3658, 0.7489], ["Be", 0.1844, 0.207, 0.9495], ["O", 0.149, 0.1964, 0.913], ["O", 0.5033, 0.488, 0.9655], ["Be", 0.6666, 0.9383, 0.8787], ["Be", 0.4755, 0.5786, 0.7984], ["O", 0.1827, 0.8493, 0.9638], ["O", 0.7385, 0.2343, 0.7139], ["Be", 0.6437, 0.922, 0.7726], ["O", 0.5673, 0.408, 0.917], ["O", 0.8617, 0.9837, 0.9164], ["Be", 0.1257, 0.7505, 0.7974], ["Be", 0.6555, 0.6665, 0.6785], ["Be", 0.6102, 0.2047, 0.6892], ["O", 0.1474, 0.6774, 0.7133], ["Be", 0.811, 0.5082, 0.6787], ["Be", 0.4691, 0.2718, 0.7279], ["Be", 0.73, 0.568, 0.921], ["Be", 0.8134, 0.5628, 0.8485], ["O", 0.1899, 0.4725, 0.9109], ["O", 0.6248, 0.7893, 0.8604], ["Be", 0.2068, 0.1075, 0.8908], ["O", 0.3479, 0.2098, 0.9613], ["O", 0.652, 0.658, 0.8093], ["Be", 0.1461, 0.3253, 0.8966], ["Be", 0.3753, 0.8735, 0.8805], ["O", 0.6439, 0.1828, 0.8181], ["Be", 0.7351, 0.8067, 0.7322], ["O", 0.9383, 0.7032, 0.8613], ["Be", 0.7625, 0.3857, 0.7359], ["Be", 0.1883, 0.7372, 0.7476], ["Be", 0.2991, 0.2275, 0.7991], ["O", 0.7806, 0.3168, 0.767], ["O", 0.8412, 0.1476, 0.6686], ["O", 0.8389, 0.506, 0.9085], ["Be", 0.0293, 0.0157, 0.7962], ["Be", 0.8064, 0.7501, 0.7915], ["O", 0.9668, 0.9847, 0.6646], ["O", 0.7878, 0.6374, 0.6645], ["O", 0.3795, 0.3406, 0.7127], ["O", 0.7053, 0.6895, 0.9089], ["O", 0.4092, 0.8596, 0.712], ["Be", 0.697, 0.0656, 0.8224], ["O", 0.8176, 0.7328, 0.7565], ["Be", 0.3061, 0.7008, 0.7008], ["Be", 0.7402, 0.828, 0.9285], ["Si", 0.356, 0.3857, 0.8577], ["Be", 0.6971, 0.1714, 0.7486], ["Be", 0.0157, 0.0223, 0.9258], ["Be", 0.8145, 0.9743, 0.6798], ["Be", 0.559, 0.3485, 0.8826], ["Be", 0.0188, 0.8461, 0.8416], ["O", 0.3761, 0.2595, 0.766], ["O", 0.0411, 0.0075, 0.762], ["O", 0.0806, 0.6953, 0.9163], ["Be", 0.0999, 0.1484, 0.7435], ["O", 0.5227, 0.0477, 0.6666], ["O", 0.6236, 0.4117, 0.74], ["O", 0.323, 0.7544, 0.7663], ["O", 0.5078, 0.0073, 0.9629], ["O", 0.6122, 0.386, 0.8001], ["O", 0.4167, 0.0015, 0.8575], ["O", 0.1202, 0.1268, 0.7086], ["Be", 0.7387, 0.5868, 0.7312], ["O", 0.0495, 0.0528, 0.9624], ["O", 0.6786, 0.3465, 0.6665], ["O", 0.7006, 0.9391, 0.8053], ["O", 0.2178, 0.3498, 0.6674], ["O", 0.1852, 0.8466, 0.666], ["O", 0.6435, 0.2663, 0.8791], ["O", 0.6809, 0.8277, 0.6648], ["Be", 0.1642, 0.4238, 0.7259], ["Be", 0.5003, 0.629, 0.7361], ["O", 0.472, 0.1462, 0.7118], ["Be", 0.5352, 0.403, 0.7694], ["O", 0.6983, 0.0606, 0.857], ["O", 0.8599, 0.4765, 0.8249], ["O", 0.4625, 0.5168, 0.7646], ["Be", 0.0938, 0.2657, 0.8288], ["Si", 0.5115, 0.3522, 0.9509], ["O", 0.9992, 0.3313, 0.8233], ["Be", 0.1114, 0.7934, 0.6967], ["O", 0.3173, 0.6473, 0.6656], ["Be", 0.0015, 0.8432, 0.7492], ["O", 0.6239, 0.9655, 0.9115], ["O", 0.8553, 0.2589, 0.9128], ["O", 0.0286, 0.8497, 0.7134], ["Be", 0.1988, 0.5847, 0.8867], ["O", 0.1376, 0.9712, 0.9156], ["Si", 0.2846, 0.0077, 0.8399], ["O", 0.3361, 0.7199, 0.8733], ["Si", 0.189, 0.8609, 0.9274], ["O", 0.0223, 0.3899, 0.7096], ["O", 0.499, 0.5405, 0.6643], ["Si", 0.0175, 0.4855, 0.8312], ["O", 0.8384, 0.9461, 0.7136], ["O", 0.8407, 0.1696, 0.9629], ["O", 0.6368, 0.323, 0.965], ["O", 0.4411, 0.5457, 0.8725], ["Be", 0.2381, 0.498, 0.9446], ["O", 0.3499, 0.9097, 0.9139], ["Be", 0.9914, 0.9631, 0.7009], ["Be", 0.3559, 0.5318, 0.6803], ["O", 0.4067, 0.4077, 0.8213], ["O", 0.1859, 0.3468, 0.9635], ["O", 0.3154, 0.6392, 0.9621], ["Be", 0.3004, 0.6753, 0.7969], ["Be", 0.5006, 0.9557, 0.9311], ["Be", 0.608, 0.1395, 0.8572], ["Be", 0.9022, 0.3135, 0.9454], ["Be", 0.438, 0.6804, 0.8545], ["Be", 0.0062, 0.5285, 0.7034], ["O", 0.9671, 0.5226, 0.6661], ["O", 0.1693, 0.8572, 0.8238], ["O", 0.6513, 0.5078, 0.8579], ["O", 0.3143, 0.1651, 0.6646], ["Be", 0.5282, 0.2187, 0.8083], ["O", 0.1687, 0.318, 0.749], ["Be", 0.4311, 0.9972, 0.6974], ["Be", 0.9819, 0.6241, 0.8864], ["Be", 0.7906, 0.0854, 0.9233], ["O", 0.8515, 0.5269, 0.7146]]}, "structure_after_r2scan": {"lattice_angstrom": [[9.228, 5.328, 0.0], [-9.228, 5.328, 0.0], [0.0, 0.0, 43.601]], "sites_fractional": [["Si", 0.9952, 0.5051, 0.6296], ["Si", 0.1685, 0.8357, 0.6295], ["Si", 0.9929, 0.9943, 0.6282], ["Si", 0.172, 0.3349, 0.6287], ["Si", 0.3281, 0.6662, 0.6284], ["Si", 0.3291, 0.1649, 0.6272], ["Si", 0.4987, 0.506, 0.6272], ["Si", 0.6649, 0.832, 0.6276], ["Si", 0.5031, 0.0079, 0.6297], ["Si", 0.6658, 0.3343, 0.6285], ["Si", 0.8259, 0.6635, 0.6275], ["Si", 0.8348, 0.1642, 0.6304], ["C", 0.1637, 0.6673, 0.6144], ["C", 0.3344, 0.0018, 0.6141], ["C", 0.1618, 0.1647, 0.6141], ["C", 0.3311, 0.5013, 0.6131], ["C", 0.4974, 0.8355, 0.6158], ["C", 0.4979, 0.3349, 0.615], ["C", 0.6645, 0.6678, 0.6123], ["C", 0.8305, 0.0001, 0.6135], ["C", 0.6706, 0.1696, 0.6147], ["C", 0.8298, 0.4994, 0.6132], ["C", 0.9982, 0.8307, 0.6148], ["C", 0.0017, 0.3361, 0.6175], ["Si", 0.1657, 0.6666, 0.5711], ["Si", 0.3336, 1.0, 0.571], ["Si", 0.1653, 0.1662, 0.5708], ["Si", 0.3327, 0.5, 0.5704], ["Si", 0.4994, 0.8339, 0.5714], ["Si", 0.5, 0.3338, 0.571], ["Si", 0.6664, 0.6669, 0.57], ["Si", 0.8325, 0.0001, 0.5707], ["Si", 0.6678, 0.167, 0.5712], ["Si", 0.8328, 0.4998, 0.5705], ["Si", 0.9996, 0.8324, 0.5712], ["Si", 0.0003, 0.3338, 0.5719], ["C", 0.1667, 0.5, 0.5565], ["C", 0.3333, 0.8333, 0.5565], ["C", 0.1667, 1.0, 0.5565], ["C", 0.3333, 0.3333, 0.5565], ["C", 0.5, 0.6667, 0.5565], ["C", 0.5, 0.1667, 0.5565], ["C", 0.6667, 0.5, 0.5565], ["C", 0.8333, 0.8333, 0.5565], ["C", 0.6667, 1.0, 0.5565], ["C", 0.8333, 0.3333, 0.5565], ["C", 0.0, 0.6667, 0.5565], ["C", 0.0, 0.1667, 0.5565], ["Si", 0.1667, 0.5, 0.513], ["Si", 0.3333, 0.8333, 0.513], ["Si", 0.1667, 1.0, 0.513], ["Si", 0.3333, 0.3333, 0.513], ["Si", 0.5, 0.6667, 0.513], ["Si", 0.5, 0.1667, 0.513], ["Si", 0.6667, 0.5, 0.513], ["Si", 0.8333, 0.8333, 0.513], ["Si", 0.6667, 1.0, 0.513], ["Si", 0.8333, 0.3333, 0.513], ["Si", 0.0, 0.6667, 0.513], ["Si", 0.0, 0.1667, 0.513], ["C", 0.1667, 0.6667, 0.4986], ["C", 0.3333, 0.0, 0.4986], ["C", 0.1667, 0.1667, 0.4986], ["C", 0.3333, 0.5, 0.4986], ["C", 0.5, 0.8333, 0.4986], ["C", 0.5, 0.3333, 0.4986], ["C", 0.6667, 0.6667, 0.4986], ["C", 0.8333, 0.0, 0.4986], ["C", 0.6667, 0.1667, 0.4986], ["C", 0.8333, 0.5, 0.4986], ["C", 0.0, 0.8333, 0.4986], ["C", 0.0, 0.3333, 0.4986], ["Si", 0.1667, 0.6667, 0.4553], ["Si", 0.3333, 0.0, 0.4553], ["Si", 0.1667, 0.1667, 0.4553], ["Si", 0.3333, 0.5, 0.4553], ["Si", 0.5, 0.8333, 0.4553], ["Si", 0.5, 0.3333, 0.4553], ["Si", 0.6667, 0.6667, 0.4553], ["Si", 0.8333, 0.0, 0.4553], ["Si", 0.6667, 0.1667, 0.4553], ["Si", 0.8333, 0.5, 0.4553], ["Si", 0.0, 0.8333, 0.4553], ["Si", 0.0, 0.3333, 0.4553], ["C", 1.0, 0.5, 0.441], ["C", 0.1667, 0.8333, 0.441], ["C", 0.0, 0.0, 0.441], ["C", 0.1667, 0.3333, 0.441], ["C", 0.3333, 0.6667, 0.441], ["C", 0.3333, 0.1667, 0.441], ["C", 0.5, 0.5, 0.441], ["C", 0.6667, 0.8333, 0.441], ["C", 0.5, 1.0, 0.441], ["C", 0.6667, 0.3333, 0.441], ["C", 0.8333, 0.6667, 0.441], ["C", 0.8333, 0.1667, 0.441], ["Si", 1.0, 0.5, 0.3975], ["Si", 0.1667, 0.8333, 0.3975], ["Si", 0.0, 0.0, 0.3975], ["Si", 0.1667, 0.3333, 0.3975], ["Si", 0.3333, 0.6667, 0.3975], ["Si", 0.3333, 0.1667, 0.3975], ["Si", 0.5, 0.5, 0.3975], ["Si", 0.6667, 0.8333, 0.3975], ["Si", 0.5, 1.0, 0.3975], ["Si", 0.6667, 0.3333, 0.3975], ["Si", 0.8333, 0.6667, 0.3975], ["Si", 0.8333, 0.1667, 0.3975], ["C", 0.1667, 0.6667, 0.3831], ["C", 0.3333, 0.0, 0.3831], ["C", 0.1667, 0.1667, 0.3831], ["C", 0.3333, 0.5, 0.3831], ["C", 0.5, 0.8333, 0.3831], ["C", 0.5, 0.3333, 0.3831], ["C", 0.6667, 0.6667, 0.3831], ["C", 0.8333, 0.0, 0.3831], ["C", 0.6667, 0.1667, 0.3831], ["C", 0.8333, 0.5, 0.3831], ["C", 0.0, 0.8333, 0.3831], ["C", 0.0, 0.3333, 0.3831], ["H", 0.1667, 0.6667, 0.3585], ["H", 0.3333, 0.0, 0.3585], ["H", 0.1667, 0.1667, 0.3585], ["H", 0.3333, 0.5, 0.3585], ["H", 0.5, 0.8333, 0.3585], ["H", 0.5, 0.3333, 0.3585], ["H", 0.6667, 0.6667, 0.3585], ["H", 0.8333, 0.0, 0.3585], ["H", 0.6667, 0.1667, 0.3585], ["H", 0.8333, 0.5, 0.3585], ["H", 0.0, 0.8333, 0.3585], ["H", 0.0, 0.3333, 0.3585], ["Si", 0.9959, 0.4927, 0.9996], ["Si", 0.1694, 0.8341, 0.0007], ["Si", 0.0057, 0.005, 0.9991], ["Si", 0.171, 0.3362, 0.0018], ["Si", 0.3323, 0.6626, 0.9985], ["Si", 0.3357, 0.1691, 0.0016], ["Si", 0.502, 0.5008, 0.0026], ["Si", 0.6701, 0.8291, 0.9977], ["Si", 0.5027, 0.9977, 0.9992], ["Si", 0.6638, 0.3279, 0.0024], ["Si", 0.8345, 0.6596, 0.9966], ["Si", 0.8329, 0.161, 0.0004], ["C", 0.1644, 0.6634, 0.0133], ["C", 0.336, 0.0014, 0.014], ["C", 0.1699, 0.1684, 0.0151], ["C", 0.3356, 0.501, 0.0155], ["C", 0.501, 0.8296, 0.0129], ["C", 0.4999, 0.3321, 0.0164], ["C", 0.6717, 0.6651, 0.0137], ["C", 0.8353, 0.997, 0.0137], ["C", 0.6678, 0.1637, 0.0148], ["C", 0.8329, 0.4964, 0.0141], ["C", 0.9994, 0.8322, 0.0122], ["C", 0.0009, 0.3309, 0.0143], ["Si", 0.166, 0.6657, 0.0572], ["Si", 0.334, 0.0006, 0.0576], ["Si", 0.1672, 0.1669, 0.0582], ["Si", 0.3339, 0.5006, 0.0582], ["Si", 0.5002, 0.8323, 0.0567], ["Si", 0.4995, 0.3327, 0.0588], ["Si", 0.6684, 0.6668, 0.0572], ["Si", 0.8334, 0.999, 0.0572], ["Si", 0.6668, 0.1658, 0.0578], ["Si", 0.8334, 0.4999, 0.0576], ["Si", 0.9986, 0.8326, 0.0568], ["Si", 1.0, 0.3331, 0.0578], ["C", 0.1667, 0.5, 0.0721], ["C", 0.3333, 0.8333, 0.0721], ["C", 0.1667, 1.0, 0.0721], ["C", 0.3333, 0.3333, 0.0721], ["C", 0.5, 0.6667, 0.0721], ["C", 0.5, 0.1667, 0.0721], ["C", 0.6667, 0.5, 0.0721], ["C", 0.8333, 0.8333, 0.0721], ["C", 0.6667, 1.0, 0.0721], ["C", 0.8333, 0.3333, 0.0721], ["C", 0.0, 0.6667, 0.0721], ["C", 0.0, 0.1667, 0.0721], ["Si", 0.1667, 0.5, 0.1155], ["Si", 0.3333, 0.8333, 0.1155], ["Si", 0.1667, 1.0, 0.1155], ["Si", 0.3333, 0.3333, 0.1155], ["Si", 0.5, 0.6667, 0.1155], ["Si", 0.5, 0.1667, 0.1155], ["Si", 0.6667, 0.5, 0.1155], ["Si", 0.8333, 0.8333, 0.1155], ["Si", 0.6667, 1.0, 0.1155], ["Si", 0.8333, 0.3333, 0.1155], ["Si", 0.0, 0.6667, 0.1155], ["Si", 0.0, 0.1667, 0.1155], ["C", 0.1667, 0.6667, 0.13], ["C", 0.3333, 0.0, 0.13], ["C", 0.1667, 0.1667, 0.13], ["C", 0.3333, 0.5, 0.13], ["C", 0.5, 0.8333, 0.13], ["C", 0.5, 0.3333, 0.13], ["C", 0.6667, 0.6667, 0.13], ["C", 0.8333, 0.0, 0.13], ["C", 0.6667, 0.1667, 0.13], ["C", 0.8333, 0.5, 0.13], ["C", 0.0, 0.8333, 0.13], ["C", 0.0, 0.3333, 0.13], ["Si", 0.1667, 0.6667, 0.1733], ["Si", 0.3333, 0.0, 0.1733], ["Si", 0.1667, 0.1667, 0.1733], ["Si", 0.3333, 0.5, 0.1733], ["Si", 0.5, 0.8333, 0.1733], ["Si", 0.5, 0.3333, 0.1733], ["Si", 0.6667, 0.6667, 0.1733], ["Si", 0.8333, 0.0, 0.1733], ["Si", 0.6667, 0.1667, 0.1733], ["Si", 0.8333, 0.5, 0.1733], ["Si", 0.0, 0.8333, 0.1733], ["Si", 0.0, 0.3333, 0.1733], ["C", 1.0, 0.5, 0.1876], ["C", 0.1667, 0.8333, 0.1876], ["C", 0.0, 0.0, 0.1876], ["C", 0.1667, 0.3333, 0.1876], ["C", 0.3333, 0.6667, 0.1876], ["C", 0.3333, 0.1667, 0.1876], ["C", 0.5, 0.5, 0.1876], ["C", 0.6667, 0.8333, 0.1876], ["C", 0.5, 1.0, 0.1876], ["C", 0.6667, 0.3333, 0.1876], ["C", 0.8333, 0.6667, 0.1876], ["C", 0.8333, 0.1667, 0.1876], ["Si", 1.0, 0.5, 0.231], ["Si", 0.1667, 0.8333, 0.231], ["Si", 0.0, 0.0, 0.231], ["Si", 0.1667, 0.3333, 0.231], ["Si", 0.3333, 0.6667, 0.231], ["Si", 0.3333, 0.1667, 0.231], ["Si", 0.5, 0.5, 0.231], ["Si", 0.6667, 0.8333, 0.231], ["Si", 0.5, 1.0, 0.231], ["Si", 0.6667, 0.3333, 0.231], ["Si", 0.8333, 0.6667, 0.231], ["Si", 0.8333, 0.1667, 0.231], ["C", 0.1667, 0.6667, 0.2455], ["C", 0.3333, 0.0, 0.2455], ["C", 0.1667, 0.1667, 0.2455], ["C", 0.3333, 0.5, 0.2455], ["C", 0.5, 0.8333, 0.2455], ["C", 0.5, 0.3333, 0.2455], ["C", 0.6667, 0.6667, 0.2455], ["C", 0.8333, 0.0, 0.2455], ["C", 0.6667, 0.1667, 0.2455], ["C", 0.8333, 0.5, 0.2455], ["C", 0.0, 0.8333, 0.2455], ["C", 0.0, 0.3333, 0.2455], ["H", 0.1667, 0.6667, 0.27], ["H", 0.3333, 0.0, 0.27], ["H", 0.1667, 0.1667, 0.27], ["H", 0.3333, 0.5, 0.27], ["H", 0.5, 0.8333, 0.27], ["H", 0.5, 0.3333, 0.27], ["H", 0.6667, 0.6667, 0.27], ["H", 0.8333, 0.0, 0.27], ["H", 0.6667, 0.1667, 0.27], ["H", 0.8333, 0.5, 0.27], ["H", 0.0, 0.8333, 0.27], ["H", 0.0, 0.3333, 0.27], ["O", 0.8432, 0.6348, 0.9586], ["Be", 0.6175, 0.6375, 0.878], ["Be", 0.6282, 0.7821, 0.8238], ["O", 0.6832, 0.8206, 0.9615], ["Be", 0.9374, 0.5735, 0.9396], ["O", 0.3657, 0.1289, 0.8153], ["O", 0.18, 0.319, 0.8605], ["Si", 0.2547, 0.2335, 0.6884], ["O", 0.5843, 0.7862, 0.7495], ["O", 0.5918, 0.0139, 0.7585], ["O", 0.9712, 0.466, 0.9609], ["Be", 0.4668, 0.8585, 0.7445], ["Be", 0.7508, 0.3438, 0.8], ["O", 0.1411, 0.6042, 0.8088], ["O", 0.1339, 0.1625, 0.8096], ["O", 0.05, 0.5251, 0.8677], ["O", 0.6433, 0.6442, 0.7144], ["O", 0.3301, 0.5581, 0.7158], ["Be", 0.5916, 0.4834, 0.8238], ["O", 0.0823, 0.7592, 0.7661], ["Be", 0.7787, 0.3308, 0.8992], ["Be", 0.8786, 0.2513, 0.6976], ["O", 0.1593, 0.0063, 0.86], ["O", 0.386, 0.2609, 0.874], ["O", 0.4243, 0.6661, 0.817], ["O", 0.9312, 0.8578, 0.8137], ["Be", 0.3302, 0.3576, 0.7488], ["Be", 0.1807, 0.2015, 0.9496], ["O", 0.1456, 0.1875, 0.9129], ["O", 0.503, 0.4845, 0.9651], ["Be", 0.665, 0.9307, 0.8786], ["Be", 0.4723, 0.5657, 0.7986], ["O", 0.1794, 0.8442, 0.9638], ["O", 0.7372, 0.2292, 0.7137], ["Be", 0.642, 0.9156, 0.7722], ["O", 0.5644, 0.4009, 0.9167], ["O", 0.8557, 0.9765, 0.9163], ["Be", 0.1264, 0.7417, 0.7977], ["Be", 0.6548, 0.662, 0.6784], ["Be", 0.6089, 0.1996, 0.6888], ["O", 0.1459, 0.671, 0.7135], ["Be", 0.8102, 0.5044, 0.6786], ["Be", 0.4672, 0.2646, 0.7278], ["Be", 0.7266, 0.5615, 0.921], ["Be", 0.8136, 0.5578, 0.8483], ["O", 0.187, 0.4639, 0.9111], ["O", 0.6171, 0.7805, 0.8606], ["Be", 0.1948, 0.0912, 0.8912], ["O", 0.3452, 0.2056, 0.9612], ["O", 0.6489, 0.6488, 0.8091], ["Be", 0.1435, 0.3172, 0.8964], ["Be", 0.3744, 0.8674, 0.881], ["O", 0.6443, 0.1755, 0.8181], ["Be", 0.7347, 0.8005, 0.7323], ["O", 0.9389, 0.6961, 0.8617], ["Be", 0.7606, 0.3792, 0.7357], ["Be", 0.187, 0.7303, 0.7478], ["Be", 0.294, 0.2127, 0.7984], ["O", 0.7787, 0.3106, 0.7667], ["O", 0.841, 0.1438, 0.6685], ["O", 0.8362, 0.4995, 0.9088], ["Be", 0.0278, 0.0065, 0.7964], ["Be", 0.8045, 0.7454, 0.7923], ["O", 0.965, 0.9794, 0.6648], ["O", 0.7869, 0.6333, 0.6646], ["O", 0.3779, 0.334, 0.7127], ["O", 0.701, 0.6829, 0.9091], ["O", 0.4072, 0.8529, 0.7119], ["Be", 0.6974, 0.0579, 0.8225], ["O", 0.8162, 0.7269, 0.7569], ["Be", 0.3035, 0.6942, 0.7006], ["Be", 0.7351, 0.8205, 0.9288], ["Si", 0.3544, 0.3785, 0.8576], ["Be", 0.696, 0.1659, 0.7483], ["Be", 0.0084, 0.0138, 0.9266], ["Be", 0.814, 0.9688, 0.6799], ["Be", 0.5576, 0.3415, 0.8824], ["Be", 0.0187, 0.8378, 0.8416], ["O", 0.3739, 0.2509, 0.7659], ["O", 0.0413, 0.0008, 0.7621], ["O", 0.0796, 0.6858, 0.9164], ["Be", 0.0982, 0.1412, 0.7435], ["O", 0.5223, 0.0433, 0.6665], ["O", 0.6219, 0.4052, 0.7403], ["O", 0.3231, 0.7511, 0.7667], ["O", 0.5062, 0.0035, 0.9629], ["O", 0.6097, 0.3773, 0.8005], ["O", 0.4178, 0.9938, 0.8576], ["O", 0.1195, 0.1211, 0.7085], ["Be", 0.7375, 0.5811, 0.7316], ["O", 0.0461, 0.0477, 0.9625], ["O", 0.6772, 0.3428, 0.6666], ["O", 0.6925, 0.9283, 0.8051], ["O", 0.2175, 0.3456, 0.6674], ["O", 0.1851, 0.8425, 0.6661], ["O", 0.6442, 0.261, 0.8788], ["O", 0.6796, 0.8236, 0.665], ["Be", 0.1625, 0.4176, 0.7262], ["Be", 0.4984, 0.6214, 0.7361], ["O", 0.471, 0.1398, 0.7118], ["Be", 0.5332, 0.3936, 0.7698], ["O", 0.7019, 0.0553, 0.8571], ["O", 0.861, 0.4719, 0.8244], ["O", 0.4589, 0.5085, 0.7645], ["Be", 0.0919, 0.257, 0.8287], ["Si", 0.5089, 0.3475, 0.9507], ["O", 0.9976, 0.323, 0.8229], ["Be", 0.1105, 0.7874, 0.6965], ["O", 0.3147, 0.6418, 0.6657], ["Be", 0.0003, 0.8355, 0.7494], ["O", 0.6171, 0.9584, 0.9111], ["O", 0.8532, 0.2525, 0.9129], ["O", 0.0274, 0.8433, 0.7135], ["Be", 0.1942, 0.577, 0.8875], ["O", 0.126, 0.9575, 0.9156], ["Si", 0.2855, 0.9996, 0.8401], ["O", 0.331, 0.712, 0.8741], ["Si", 0.1837, 0.8522, 0.9276], ["O", 0.0205, 0.3837, 0.71], ["O", 0.4978, 0.5374, 0.6644], ["Si", 0.0171, 0.4775, 0.8312], ["O", 0.8375, 0.9407, 0.7139], ["O", 0.838, 0.1642, 0.963], ["O", 0.6344, 0.32, 0.965], ["O", 0.4375, 0.5368, 0.8732], ["Be", 0.2362, 0.4927, 0.9449], ["O", 0.3453, 0.9049, 0.914], ["Be", 0.9907, 0.9574, 0.7009], ["Be", 0.3538, 0.5262, 0.68], ["O", 0.4063, 0.4058, 0.8212], ["O", 0.1831, 0.3417, 0.9635], ["O", 0.3126, 0.6352, 0.9619], ["Be", 0.3057, 0.6745, 0.7975], ["Be", 0.4957, 0.9492, 0.9313], ["Be", 0.6117, 0.1345, 0.8573], ["Be", 0.9008, 0.3078, 0.9455], ["Be", 0.4359, 0.6733, 0.8568], ["Be", 0.0047, 0.5223, 0.7033], ["O", 0.966, 0.5178, 0.6663], ["O", 0.1719, 0.849, 0.8239], ["O", 0.6521, 0.5043, 0.8578], ["O", 0.3136, 0.1608, 0.6645], ["Be", 0.5275, 0.2103, 0.8088], ["O", 0.1668, 0.3102, 0.749], ["Be", 0.4317, 0.9917, 0.6972], ["Be", 0.9795, 0.6155, 0.8867], ["Be", 0.7849, 0.0786, 0.9235], ["O", 0.85, 0.5215, 0.7148]]}, "definitions": "The barrier for holes is the channel's valence edge less the insulator's, and that for electrons is the insulator's conduction edge less the channel's. By our own rule, the glass's valence edge passes over one filled level for every 20 anions, which in oxides usually puts it 0.2 to 0.7 eV under the highest, and with nitrogen can put it further. Its conduction edge passes over up to as many empty levels that are spread over fewer than ten atoms.", "run_times": ["r²SCAN and HSE06 on the channel's crystal (8 atoms): 8 s on 16 vCPUs (Intel Xeon).", "melt, quench and vibrations of the glass with PET-MAD, 6 runs (145 atoms): 2,583 to 5,007 s each on 4 vCPUs (AMD EPYC).", "r²SCAN relaxation of the glass in the DFT code, 6 runs (145 atoms): 66 to 202 s each on 16 vCPUs (AMD EPYC).", "levels of the glass in the DFT code, once with HSE06 and twice with dielectric-dependent PBE0, 6 runs (145 atoms): 202 to 421 s each on 16 vCPUs (AMD EPYC, Intel Xeon).", "melt and quench of the insulator on the channel with PET-MAD, 10 runs (316 atoms): 1,033 to 3,113 s each on 16 vCPUs (AMD EPYC, Intel Xeon).", "r²SCAN relaxation of the stack in the DFT code, 10 runs (412 atoms): 125 to 394 s each on 16 vCPUs (AMD EPYC, Intel Xeon)."]}